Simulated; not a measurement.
{"formula": "PrMgSn", "space_group": "Pnma", "property": "Mössbauer parameters", "of": {"nucleus": "119Sn"}, "method": {"name": "r²SCAN", "program": "our DFT code", "known_error": "In our tests its isomer shifts missed 27 measured ones by 0.12 mm/s on average, and its splittings were typically a quarter off, and too large for tin(II)."}, "notes": ["The parameters are for atoms at rest. Velocities are for the γ ray of 23.87 keV. The splitting has the sign of eQVzz, for the excited level's tabulated quadrupole moment Q of −132 mb (Stone, IAEA, INDC(NDS)-0833, 2021).", "The hyperfine field rests on the calculated magnetic order, leaves out its orbital and dipolar parts, and isn't given as a value. At Sb in Pd₂MnSb it was 15% too large (Phys. Rev. C 13, OSTI 7362589).", "The isomer shift is against CaSnO₃ or SnO₂, from the density at the nucleus by a straight line that is fitted to the measured shifts of 27 sites. How well it ranks similar crystals hasn't been tested. Any hyperfine field from the 4f moments of Pr is left out.", "Spin–orbit coupling is left out, which can move the gradients at and beside Sn. In our tests it moved some heavy elements' by next to nothing, and Bi's in Bi₂Se₃ by over half.", "The gradients are those of the magnetic state, whose order, uneven filling of the orbitals or slight distortion can give a site a gradient or an asymmetry that the structure's symmetry forbids.", "The remaining notes are on the crystal's structure and ground state.", "A real form can lie above another if it is made at high pressure or temperature. DFT can also misrank two forms, as r²SCAN puts rutile above anatase, and hcp Co above bcc.", "Pr is calculated as trivalent, with its 4f electrons held in the core, so their moment and levels are left out. Its PAW file is pslibrary's, regenerated with an added f projector that was set by agreement with VASP.", "The ground state's values with spin–orbit coupling are our DFT code's without it, plus the changes that VASP finds in r²SCAN, since our DFT code can't add it with our PAW files that hold 4f electrons in the core.", "r²SCAN can give a metal moments that are too large, or that the real one lacks, and can choose the wrong order."], "caution": "The crystal's structure or ground state is in some doubt; see the notes after the results.", "structure": {"cell": {"a": 7.833, "b": 4.631, "c": 9.085}, "sites": [["Pr", "4c", 0.0197, 0.25, 0.178], ["Mg", "4c", 0.1526, 0.25, 0.5656], ["Sn", "4c", 0.2746, 0.25, 0.8832]], "relaxed_in": "r²SCAN", "starting_structure": "a calculated one from the Materials Project"}, "values": {"sites": {"Sn": {"isomer_shift_mm_per_s": 1.79, "quadrupole_splitting_mm_per_s": -0.96, "Vzz_1e21_V_per_m2": 11.6, "asymmetry": 0.13, "Vzz_axis": "at 54° to its shortest bond (to Mg)", "contact_hyperfine_field_T": null}}}, "ground_state": {"method": "r²SCAN", "program": "our DFT code", "energy_above_hull_meV_per_atom": 22, "magnetic_order_without_4f_moments": "ferromagnetic"}, "notes_on_the_results": {"notes": ["At Sn the calculation gives a contact hyperfine field of −1.8 T, counted as positive along the crystal's net spin moment.", "By Löwdin's projections, Sn's valence shell holds 1.50 s and 3.73 p electrons, of which the p orbital along the axis of Vzz holds 1.22 electrons, and the two across it 1.25 each on average. These counts move charge from anions to cations, so they compare only between sites with like neighbours, and to about 0.03 electron. In our tests an imbalance of under 0.2 electron followed the gradient poorly. In a few test crystals an s electron was worth about +3.6 mm/s of shift, and a p electron −0.4.", "The remaining notes are on the crystal's structure and ground state.", "The crystal lies 22 meV per atom above another structure of this formula, one from the Materials Project in space group I4/mmm."]}, "run_times": {"this_property": ["Our DFT code, r²SCAN single point with electric field gradients, 2 runs (12 atoms, spin-polarised): 43 s (280 k-points) and 1.9 min (588 k-points) on 16 vCPUs.", "Our DFT code, r²SCAN single point (12 atoms, 320 k-points, spin-polarised): 65 s on 16 vCPUs (AMD EPYC).", "Together these used 59 vCPU-minutes."]}}